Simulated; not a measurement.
{"series": "Responses to fields and strains: GaN with n Lu on cation sites, in a cell of 48 formula units, as a film at +2% strain", "what_changes": "the number n", "about": "These values are gathered from the members' own records, and the series may have further members that aren't given here. A pair of members is compared in the methods that have both. The methods disagree on it if two put it in opposite orders, each by more than any stated margin, and it's otherwise too close to tell if one is within that margin. Signs are counted likewise. A percentage is null where the mean size is within the margin. Agreement between methods doesn't show that they're right.", "quantities": [{"quantity": "the wurtzite phase's static permittivity along c", "methods_and_checks": ["DFT, for one domain at 0 K, from structures that the learned potential PET-MAD proposed. Each functional has its own relaxations. Against measurements, the static permittivity of stress-free cells in r²SCAN+rVV10 had errors of +0 to +1% (2 values) in GaN."], "members": [{"member": "n = 0 (Ga48N48)", "r²SCAN+rVV10": 10.78, "r²SCAN": 10.85, "PBEsol": 11.48, "LDA": 10.97}, {"member": "n = 4 (Ga44Lu4N48)", "r²SCAN+rVV10": 11.64, "r²SCAN": 11.7, "PBEsol": 12.35, "LDA": 11.86}, {"member": "n = 8 (Ga40Lu8N48)", "r²SCAN+rVV10": 12.47, "r²SCAN": 12.52, "PBEsol": 13.23, "LDA": 12.75}, {"member": "n = 16 (Ga32Lu16N48)", "r²SCAN+rVV10": 14.48, "r²SCAN": 14.49, "PBEsol": 15.33, "LDA": 14.86}], "agreement": {"margin": 0.05, "all methods": {"on_each_member's_sign": {"agree": 4, "disagree": 0}, "on_each_pair's_order": {"agree": 6, "disagree": 0}}, "r²SCAN against r²SCAN+rVV10": {"on_each_member's_sign": {"agree": 4, "disagree": 0}, "on_each_pair's_order": {"agree": 6, "disagree": 0}, "mean_difference": 0.0475, "mean_absolute_difference_as_percent_of_the_mean_size": 0.4, "mean_absolute_difference_in_changes_between_members_as_percent_of_their_mean_size": 1.6}, "PBEsol against r²SCAN+rVV10": {"on_each_member's_sign": {"agree": 4, "disagree": 0}, "on_each_pair's_order": {"agree": 6, "disagree": 0}, "mean_difference": 0.755, "mean_absolute_difference_as_percent_of_the_mean_size": 6.1, "mean_absolute_difference_in_changes_between_members_as_percent_of_their_mean_size": 4.2}, "LDA against r²SCAN+rVV10": {"on_each_member's_sign": {"agree": 4, "disagree": 0}, "on_each_pair's_order": {"agree": 6, "disagree": 0}, "mean_difference": 0.267, "mean_absolute_difference_as_percent_of_the_mean_size": 2.2, "mean_absolute_difference_in_changes_between_members_as_percent_of_their_mean_size": 5.3}}}, {"quantity": "the wurtzite phase's e33, in C/m²", "methods_and_checks": ["DFT, for one domain at 0 K, from structures that the learned potential PET-MAD proposed. Each functional has its own relaxations. This quantity wasn't checked against measurements in GaN."], "members": [{"member": "n = 0 (Ga48N48)", "r²SCAN+rVV10": 1.02, "r²SCAN": 0.96, "PBEsol": 0.97, "LDA": 1.03}, {"member": "n = 4 (Ga44Lu4N48)", "r²SCAN+rVV10": 1.39, "r²SCAN": 1.32, "PBEsol": 1.35, "LDA": 1.42}, {"member": "n = 8 (Ga40Lu8N48)", "r²SCAN+rVV10": 1.71, "r²SCAN": 1.63, "PBEsol": 1.69, "LDA": 1.77}, {"member": "n = 16 (Ga32Lu16N48)", "r²SCAN+rVV10": 2.31, "r²SCAN": 2.23, "PBEsol": 2.32, "LDA": 2.41}], "agreement": {"margin": 0.015, "all methods": {"on_each_member's_sign": {"agree": 4, "disagree": 0}, "on_each_pair's_order": {"agree": 6, "disagree": 0}}, "r²SCAN against r²SCAN+rVV10": {"on_each_member's_sign": {"agree": 4, "disagree": 0}, "on_each_pair's_order": {"agree": 6, "disagree": 0}, "mean_difference": -0.0725, "mean_absolute_difference_as_percent_of_the_mean_size": 4.5, "mean_absolute_difference_in_changes_between_members_as_percent_of_their_mean_size": 1.7}, "PBEsol against r²SCAN+rVV10": {"on_each_member's_sign": {"agree": 4, "disagree": 0}, "on_each_pair's_order": {"agree": 6, "disagree": 0}, "mean_difference": -0.025, "mean_absolute_difference_as_percent_of_the_mean_size": 1.9, "mean_absolute_difference_in_changes_between_members_as_percent_of_their_mean_size": 4.8}, "LDA against r²SCAN+rVV10": {"on_each_member's_sign": {"agree": 4, "disagree": 0}, "on_each_pair's_order": {"agree": 6, "disagree": 0}, "mean_difference": 0.05, "mean_absolute_difference_as_percent_of_the_mean_size": 3.1, "mean_absolute_difference_in_changes_between_members_as_percent_of_their_mean_size": 7.2}}}, {"quantity": "the wurtzite phase's d33 with its plane clamped, in pm/V", "methods_and_checks": ["DFT, for one domain at 0 K, from structures that the learned potential PET-MAD proposed. Each functional has its own relaxations. This quantity wasn't checked against measurements in GaN."], "members": [{"member": "n = 0 (Ga48N48)", "r²SCAN+rVV10": 2.81, "r²SCAN": 2.67, "PBEsol": 2.85, "LDA": 2.82}, {"member": "n = 4 (Ga44Lu4N48)", "r²SCAN+rVV10": 4.55, "r²SCAN": 4.35, "PBEsol": 4.69, "LDA": 4.63}, {"member": "n = 8 (Ga40Lu8N48)", "r²SCAN+rVV10": 6.57, "r²SCAN": 6.29, "PBEsol": 6.87, "LDA": 6.76}, {"member": "n = 16 (Ga32Lu16N48)", "r²SCAN+rVV10": 11.65, "r²SCAN": 11.29, "PBEsol": 12.58, "LDA": 12.29}], "agreement": {"margin": 0.05, "all methods": {"on_each_member's_sign": {"agree": 4, "disagree": 0}, "on_each_pair's_order": {"agree": 6, "disagree": 0}}, "r²SCAN against r²SCAN+rVV10": {"on_each_member's_sign": {"agree": 4, "disagree": 0}, "on_each_pair's_order": {"agree": 6, "disagree": 0}, "mean_difference": -0.245, "mean_absolute_difference_as_percent_of_the_mean_size": 3.8, "mean_absolute_difference_in_changes_between_members_as_percent_of_their_mean_size": 2.6}, "PBEsol against r²SCAN+rVV10": {"on_each_member's_sign": {"agree": 4, "disagree": 0}, "on_each_pair's_order": {"agree": 6, "disagree": 0}, "mean_difference": 0.353, "mean_absolute_difference_as_percent_of_the_mean_size": 5.5, "mean_absolute_difference_in_changes_between_members_as_percent_of_their_mean_size": 9.9}, "LDA against r²SCAN+rVV10": {"on_each_member's_sign": {"agree": 4, "disagree": 0}, "on_each_pair's_order": {"agree": 6, "disagree": 0}, "mean_difference": 0.23, "mean_absolute_difference_as_percent_of_the_mean_size": 3.6, "mean_absolute_difference_in_changes_between_members_as_percent_of_their_mean_size": 7.0}}}, {"quantity": "the wurtzite phase's thickness coupling kt², in %", "methods_and_checks": ["DFT, for one domain at 0 K, from structures that the learned potential PET-MAD proposed. Each functional has its own relaxations. This quantity wasn't checked against measurements in GaN."], "members": [{"member": "n = 0 (Ga48N48)", "r²SCAN+rVV10": 2.9, "r²SCAN": 2.6, "PBEsol": 2.7, "LDA": 2.9}, {"member": "n = 4 (Ga44Lu4N48)", "r²SCAN+rVV10": 5.8, "r²SCAN": 5.2, "PBEsol": 5.5, "LDA": 5.9}, {"member": "n = 8 (Ga40Lu8N48)", "r²SCAN+rVV10": 9.2, "r²SCAN": 8.5, "PBEsol": 9.0, "LDA": 9.6}, {"member": "n = 16 (Ga32Lu16N48)", "r²SCAN+rVV10": 17.4, "r²SCAN": 16.4, "PBEsol": 17.7, "LDA": 18.4}], "agreement": {"margin": 0.15, "all methods": {"on_each_member's_sign": {"agree": 4, "disagree": 0}, "on_each_pair's_order": {"agree": 6, "disagree": 0}}, "r²SCAN against r²SCAN+rVV10": {"on_each_member's_sign": {"agree": 4, "disagree": 0}, "on_each_pair's_order": {"agree": 6, "disagree": 0}, "mean_difference": -0.65, "mean_absolute_difference_as_percent_of_the_mean_size": 7.4, "mean_absolute_difference_in_changes_between_members_as_percent_of_their_mean_size": 4.7}, "PBEsol against r²SCAN+rVV10": {"on_each_member's_sign": {"agree": 4, "disagree": 0}, "on_each_pair's_order": {"agree": 6, "disagree": 0}, "mean_difference": -0.1, "mean_absolute_difference_as_percent_of_the_mean_size": 2.8, "mean_absolute_difference_in_changes_between_members_as_percent_of_their_mean_size": 3.8}, "LDA against r²SCAN+rVV10": {"on_each_member's_sign": {"agree": 4, "disagree": 0}, "on_each_pair's_order": {"agree": 6, "disagree": 0}, "mean_difference": 0.375, "mean_absolute_difference_as_percent_of_the_mean_size": 4.2, "mean_absolute_difference_in_changes_between_members_as_percent_of_their_mean_size": 7.0}}}, {"quantity": "the wurtzite phase's C33, in GPa", "methods_and_checks": ["DFT, for one domain at 0 K, from structures that the learned potential PET-MAD proposed. Each functional has its own relaxations. Against measurements, the stiffness of stress-free cells in r²SCAN+rVV10 had errors of −2 to +5% (5 values) in GaN."], "members": [{"member": "n = 0 (Ga48N48)", "r²SCAN+rVV10": 362.0, "r²SCAN": 359.0, "PBEsol": 343.0, "LDA": 367.0}, {"member": "n = 4 (Ga44Lu4N48)", "r²SCAN+rVV10": 305.0, "r²SCAN": 303.0, "PBEsol": 288.0, "LDA": 307.0}, {"member": "n = 8 (Ga40Lu8N48)", "r²SCAN+rVV10": 261.0, "r²SCAN": 260.0, "PBEsol": 245.0, "LDA": 261.0}, {"member": "n = 16 (Ga32Lu16N48)", "r²SCAN+rVV10": 198.0, "r²SCAN": 197.0, "PBEsol": 185.0, "LDA": 196.0}], "agreement": {"margin": 1.5, "all methods": {"on_each_member's_sign": {"agree": 4, "disagree": 0}, "on_each_pair's_order": {"agree": 6, "disagree": 0}}, "r²SCAN against r²SCAN+rVV10": {"on_each_member's_sign": {"agree": 4, "disagree": 0}, "on_each_pair's_order": {"agree": 6, "disagree": 0}, "mean_difference": -1.75, "mean_absolute_difference_as_percent_of_the_mean_size": 0.6, "mean_absolute_difference_in_changes_between_members_as_percent_of_their_mean_size": 1.3}, "PBEsol against r²SCAN+rVV10": {"on_each_member's_sign": {"agree": 4, "disagree": 0}, "on_each_pair's_order": {"agree": 6, "disagree": 0}, "mean_difference": -16.2, "mean_absolute_difference_as_percent_of_the_mean_size": 5.8, "mean_absolute_difference_in_changes_between_members_as_percent_of_their_mean_size": 3.5}, "LDA against r²SCAN+rVV10": {"on_each_member's_sign": {"agree": 4, "disagree": 0}, "on_each_pair's_order": {"agree": 6, "disagree": 0}, "mean_difference": 1.25, "mean_absolute_difference_as_percent_of_the_mean_size": 0.8, "mean_absolute_difference_in_changes_between_members_as_percent_of_their_mean_size": 4.3}}}]}